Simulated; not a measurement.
{"formula": "Li2Ta4O11", "space_group": "R-3c", "property": "vacancy", "of": {"defect": "Ta vacancy", "charge": 0}, "method": {"name": "r²SCAN supercell, relaxed in a fixed cell", "program": "dft", "known_error": "In 25 pure metals the vacancy's energy was 0.3 eV from the measured one on average and up to 1.1 eV off, and five vacancies other than O's in compounds with a gap were 0.2 to 1.1 eV too low; no alloy or metallic compound was checked, and of magnetic compounds only two oxides, whose O vacancies were 0.3 and 0.9 eV too high."}, "notes": ["Only the neutral defect was calculated, though in a crystal with a gap a charged one may cost less.", "An element's sites are numbered in the order in which the structure lists them.", "The values leave out spin–orbit coupling.", "The remaining notes are on the crystal's structure and ground state.", "In a wide-gap oxide of Ti, V, Nb, Ta, Mo or W, the gap in r²SCAN is typically 0 to 15% below the measured edge of absorption, by our tests.", "With spin–orbit coupling a gap in r²SCAN is usually too narrow, so it needn't be nearer the real one than the gap without."], "structure": {"cell": {"a": 6.219, "c": 36.579}, "sites": [["Li", "12c", 0, 0, 0.1476], ["Ta", "6b", 0, 0, 0], ["Ta", "18e", 0.3586, 0, 0.25], ["O", "12c", 0, 0, 0.0933], ["O", "18e", 0.756, 0, 0.25], ["O", "36f", 0.0575, 0.2872, 0.531]], "relaxed_in": "r²SCAN", "starting_structure": "a calculated one from the Materials Project"}, "values": {"formation_energy_with_its_atom_put_in_its_element_eV": null, "element_as": null, "change_of_net_moment_muB": null}, "ground_state": {"method": "r²SCAN", "program": "dft", "energy_above_hull_meV_per_atom": 31, "magnetic_order": "none"}, "notes_on_the_results": {"notes": ["Its energy isn't settled. Of the 55 atoms over 5.2 Å away, it moves 1 by more than the 0.5 Å that is allowed. The largest such move is Li's 1.07 Å, so the supercell may be too small for it, or the crystal unstable. In a supercell of 102 atoms that repeats every 10.8 Å, the calculation gave 15.08 eV for the vacancy on Ta2, against bcc Ta (space group Im-3m). The cell's net moment changed by 1.00 μB. A lone vacancy's energy in this crystal may be very different, so nothing here counts as a value. A learned potential (PET-OMat) gave DFT its first guess. Ten further starting structures for DFT, on one of the sites, had a new bond or two between the vacancy's anions, or one anion moved into the empty site. Those gave no clearly lower form."]}, "run_times": {"this_property": ["The learned potential PET-OMat, relaxations of a supercell with a vacancy (101 atoms, 2 defect positions): 5.1 min on 16 vCPUs (AMD EPYC).", "r²SCAN relaxation in a fixed cell, 18 runs (5 k-points): from 39 s (101 atoms, 16 steps) to 7.4 min (101 atoms, spin-polarised, 33 steps) on 16 vCPUs, summing to 39 min.", "r²SCAN relaxation in a fixed cell, 6 runs (101 atoms, 5 k-points): from 3.5 min (20 steps) to 10 min (32 steps) on 4 vCPUs, summing to 39 min.", "r²SCAN relaxation in a fixed cell, 3 runs (101 atoms, 5 k-points, spin-polarised): from 7 s (11 steps) to 12 s (21 steps) on one H100 GPU, summing to 29 s.", "r²SCAN single point, 11 runs (101 atoms, spin-polarised): from 22 s (5 k-points) to 93 s (18 k-points) on 16 vCPUs, summing to 8.3 min.", "r²SCAN single point, 14 runs: from 7 s (34 atoms, 15 k-points) to 9.6 min (101 atoms, 5 k-points, spin-polarised) on 4 vCPUs, summing to 37 min.", "r²SCAN single point, 6 runs (101 atoms, 5 k-points, spin-polarised): 4 to 5 s each on one H100 GPU, summing to 27 s.", "Together these used 19 vCPU-hours and 56 s of an H100.", "Its runs, timed or not, include those on the perfect crystal, but not any shared ones behind its element's energy."]}}